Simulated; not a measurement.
{"formula": "Ag3In2(AsO4)3", "space_group": "C2/c", "property": "electric field gradients and quadrupole couplings", "method": {"name": "r²SCAN", "program": "dft", "known_error": "In our tests on 74 crystals, 83 quadrupole couplings of various elements lay typically 10% from the measured ones, and within 25% four times in five, though small ones can be far off."}, "notes": ["The gradients are for atoms at rest. Vzz is the tensor's principal value of largest size. A coupling is the size of eQVzz/h, for the isotope's tabulated quadrupole moment Q (Stone, IAEA, INDC(NDS)-0833, 2021). A site's number counts its element's sites in the structure's order.", "Spin–orbit coupling is left out, which can move the gradients at and beside In. In our tests it moved some heavy elements' by next to nothing, and Bi's in Bi₂Se₃ by over half.", "The remaining notes are on the crystal's structure and ground state.", "r²SCAN puts Cu's and Ag's filled d levels too high, so such a compound's gap is typically 0.8 to 1.5 eV too narrow, and can close."], "values": {"sites": {"Ag1": {"Vzz_1e21_V_per_m2": 8.58, "asymmetry": 0.56}, "Ag2": {"Vzz_1e21_V_per_m2": 2.78, "asymmetry": 0.45}, "Ag3": {"Vzz_1e21_V_per_m2": 6.63, "asymmetry": 0.56}, "In": {"Vzz_1e21_V_per_m2": -6.94, "asymmetry": 0.62, "isotope": "115In", "quadrupole_coupling_size_MHz": 130, "highest_NQR_line_MHz": 20.9}, "As1": {"Vzz_1e21_V_per_m2": 1.24, "asymmetry": 0.75, "Vzz_axis": "at 39° to its shortest bond (to O)", "isotope": "75As", "quadrupole_coupling_size_MHz": 9.3, "highest_NQR_line_MHz": 5.07}, "As2": {"Vzz_1e21_V_per_m2": -5.79, "asymmetry": 0.42, "Vzz_axis": "at 14° to its shortest bond (to O)", "isotope": "75As", "quadrupole_coupling_size_MHz": 43.5, "highest_NQR_line_MHz": 22.4}, "O1": {"Vzz_1e21_V_per_m2": 12.8, "asymmetry": 0.29, "isotope": "17O", "quadrupole_coupling_size_MHz": 7.95, "highest_NQR_line_MHz": 2.34}, "O2": {"Vzz_1e21_V_per_m2": 13.6, "asymmetry": 0.5, "isotope": "17O", "quadrupole_coupling_size_MHz": 8.42, "highest_NQR_line_MHz": 2.42}, "O3": {"Vzz_1e21_V_per_m2": 13.3, "asymmetry": 0.02, "isotope": "17O", "quadrupole_coupling_size_MHz": 8.22, "highest_NQR_line_MHz": 2.46}, "O4": {"Vzz_1e21_V_per_m2": 11.4, "asymmetry": 0.48, "isotope": "17O", "quadrupole_coupling_size_MHz": 7.07, "highest_NQR_line_MHz": 2.04}, "O5": {"Vzz_1e21_V_per_m2": 12.6, "asymmetry": 0.49, "isotope": "17O", "quadrupole_coupling_size_MHz": 7.81, "highest_NQR_line_MHz": 2.25}, "O6": {"Vzz_1e21_V_per_m2": 12.8, "asymmetry": 0.65, "isotope": "17O", "quadrupole_coupling_size_MHz": 7.95, "highest_NQR_line_MHz": 2.23}}}, "structure": {"cell": {"a": 12.744, "b": 13.295, "c": 6.879, "beta": 113.31}, "sites": [["Ag", "4a", 0, 0, 0], ["Ag", "4e", 0, 0.2197, 0.25], ["Ag", "4e", 0, 0.481, 0.25], ["In", "8f", 0.2219, 0.3437, 0.1425], ["As", "4e", 0, 0.7748, 0.25], ["As", "8f", 0.2398, 0.397, 0.6342], ["O", "8f", 0.0483, 0.2997, 0.9674], ["O", "8f", 0.0986, 0.1457, 0.727], ["O", "8f", 0.1262, 0.0743, 0.3237], ["O", "8f", 0.1605, 0.4969, 0.1187], ["O", "8f", 0.1712, 0.335, 0.4029], ["O", "8f", 0.2343, 0.3224, 0.833]], "relaxed_in": "r²SCAN", "starting_structure": "a guess, made by putting other elements into another crystal's structure, and relaxing or resizing it with learned potentials"}, "ground_state": {"method": "r²SCAN", "program": "dft", "energy_above_hull_meV_per_atom": 0, "magnetic_order": "none"}, "notes_on_the_results": {"notes": ["By Löwdin's projections, As1's p orbital along the axis of Vzz holds 0.66 electrons, and the two across it 0.67 each on average; As2's p orbital along the axis of Vzz holds 0.66 electrons, and the two across it 0.67 each on average. These counts move charge from anions to cations, so they compare only between sites with like neighbours, and to about 0.03 electron. In our tests an imbalance of under 0.2 electron followed the gradient poorly."]}, "run_times": {"this_property": ["r²SCAN single point with electric field gradients (40 atoms, 90 k-points): 20 s on 16 vCPUs (AMD EPYC).", "r²SCAN single point (40 atoms, 90 k-points): 33 s on 16 vCPUs (AMD EPYC).", "Together these used 14 vCPU-minutes."]}}